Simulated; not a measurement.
{"formula": "CaYGa3O7", "space_group": "Cmm2", "property": "orbital make-up of the electronic states", "method": {"name": "r²SCAN, with Löwdin's projections of the states", "program": "our DFT code", "known_error": "In our tests on 61 crystals, our DFT code and VASP agreed within 0.05 eV on a centre and 1 point on a share nine times in ten, but another choice of orbitals often changes a share by 10 to 60% of itself, and typically moves a centre by 0.1 eV, or by 0.3 for an early metal's d and 0.7 for a metal's p."}, "notes": ["Our DFT code projects the states on free atoms' orbitals, made orthogonal by Löwdin's method, and our own script averages over energy, so counts and shares are approximate.", "A shell's centre is the mean energy of the middle 80% of its filled states, over all its element's atoms, and its marks are the means around their 10% and 90% points. Its count includes its share of the bonds, so a formally empty shell has one too.", "What a shell has below the lowest energy that is counted, as in the 2s bands of N, O and F, is left out, so its count can be short.", "Energies are from the valence-band top, and states are counted down to −12 eV, or −17 for Ga 4s. A shell may have gaps between its marks, so its centre is a mean and needn't be a level. Weight in a distant band can pull a mark far out, and the centre too.", "The shares of the highest filled and the lowest empty state are means over any states that are degenerate with them. Those within 0.3 eV can differ, since a flatter band nearby can outweigh that state.", "The empty d shell of Ca is projected on for the shares, and not for the counts.", "The d shells of Ca and Y are wide enough to take in part of the neighbours' states, so their weight in the filled states can be too high.", "The remaining notes are on the crystal's structure and ground state.", "The gap in r²SCAN is typically 20 to 30% too narrow, by our tests."], "caution": "Some of these results are doubtful; see the notes after them.", "structure": {"cell": {"a": 11.045, "b": 11.114, "c": 5.171}, "sites": [["Ca", "4e", 0, 0.1597, 0], ["Y", "4d", 0.34, 0, 0.0342], ["Ga", "4c", 0.25, 0.25, 0.5185], ["Ga", "4d", 0.1468, 0, 0.4797], ["Ga", "4e", 0, 0.3559, 0.5549], ["O", "2a", 0, 0, 0.3177], ["O", "2b", 0, 0.5, 0.7343], ["O", "4d", 0.1522, 0, 0.8262], ["O", "4e", 0, 0.3708, 0.2077], ["O", "8f", 0.1248, 0.2853, 0.734], ["O", "8f", 0.2253, 0.1222, 0.3011]], "relaxed_in": "r²SCAN", "starting_structure": "a calculated one from the Materials Project"}, "values": {"filled_shells": {"Y 4d": {"electrons_per_atom": 1.1, "centre_eV": -2.22, "lower_mark_eV": -4.5, "upper_mark_eV": -0.8}, "Ga 4s": {"electrons_per_atom": 0.5, "centre_eV": -4.98, "lower_mark_eV": -8.6, "upper_mark_eV": -3.3}, "Ga 4p": {"electrons_per_atom": 0.8, "centre_eV": -2.93, "lower_mark_eV": -5.3, "upper_mark_eV": -1.4}, "O 2p": {"electrons_per_atom": 5.0, "centre_eV": -1.76, "lower_mark_eV": -4.3, "upper_mark_eV": -0.4}}, "shares_within_0.3_eV_of_the_valence_band_top_percent": {"O 2p": 95, "Ca 3d": 1, "Y 4d": 1, "Ga 4p": 1, "the rest": 3}, "shares_within_0.3_eV_of_the_conduction_band_bottom_percent": {"Ga 4s": 18, "O 2p": 13, "Ga 4p": 2, "Ca 3d": 2, "Y 4d": 2, "the rest": 62}, "shares_of_the_highest_filled_state_percent": {"O 2p": 96, "Ga 4p": 1, "Ca 3d": 1, "the rest": 3}, "shares_of_the_lowest_empty_state_percent": {"Ga 4s": 19, "O 2p": 10, "Ca 3d": 2, "Y 4d": 1, "Ga 4p": 1, "the rest": 67}}, "ground_state": {"method": "r²SCAN", "program": "our DFT code", "energy_above_hull_meV_per_atom": 57, "magnetic_order": "none"}, "notes_on_the_results": {"notes": ["The rest of the states lies in shells that aren't named, such as most elements' outer s, or in no orbital, as between the atoms. At the conduction-band bottom it is so large that the named shells are a poor description. Most metals' empty p shells aren't projected on, so their neighbours' counts and shares take in part of that weight."]}, "run_times": {"this_property": ["Our DFT code, r²SCAN single point with density of states, 2 runs (24 atoms, 80 k-points, 539-point k-mesh for the density of states): 62 to 82 s each on 16 vCPUs (AMD EPYC).", "Of these, the runs added for the analysis of the shells (methods run: r²SCAN) used 17 vCPU-minutes.", "Of these, the runs added for the analysis of the band edges (methods run: r²SCAN) used 22 vCPU-minutes.", "A calculation may also rest on runs that weren't added for it."]}}